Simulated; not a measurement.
{"formula": "Sc2CrB6", "space_group": "Pbam", "property": "altermagnetism and spin splitting", "method": {"name": "r²SCAN", "program": "dft", "known_error": "Its classing of a given order agreed with a second analysis for all 137 antiferromagnets in our tests, so it is as sure as the calculated order and structure."}, "notes": ["The remaining notes are on the crystal's structure and ground state.", "r²SCAN puts the magnetic metals Cr, Fe and Co too low in energy beside many of their compounds, so one that has been made can seem unstable, most of all where that element is among its competing phases.", "r²SCAN can give a metal moments that are too large, or that the real one lacks, and can choose the wrong order."], "caution": "The crystal's structure or ground state is in some doubt; see the notes after the results.", "structure": {"cell": {"a": 8.892, "b": 11.168, "c": 3.38}, "sites": [["Sc", "4g", 0.0572, 0.1299, 0], ["Sc", "4g", 0.1779, 0.4146, 0], ["Cr", "4g", 0.1405, 0.6804, 0], ["B", "4h", 0.0197, 0.2884, 0.5], ["B", "4h", 0.0533, 0.5653, 0.5], ["B", "4h", 0.0991, 0.9727, 0.5], ["B", "4h", 0.1306, 0.8172, 0.5], ["B", "4h", 0.2056, 0.237, 0.5], ["B", "4h", 0.2485, 0.0796, 0.5]], "relaxed_in": "r²SCAN", "starting_structure": "a measured one from the Crystallography Open Database"}, "values": {"is_altermagnet": false, "largest_spin_moment_within_a_sphere_μB": 1.59, "best_other_order_less_best_altermagnet_meV_per_magnetic_atom": -36}, "ground_state": {"method": "r²SCAN", "program": "dft", "energy_above_hull_meV_per_atom": 1, "magnetic_order": "antiferromagnetic", "kind_of_order_is_decided_in_this_method": false}, "notes_on_the_results": {"notes": ["In the calculated order, spins are parallel out to 3.38 Å, and opposed in half of the Cr–Cr pairs at 4.71 Å and in all at 4.74 Å. The real crystal's pattern can be another.", "It isn't an altermagnet, since a translation takes one spin's atoms to the other's, which makes the two spins' bands the same at every k-point. Of the orders that were searched, the best altermagnet lies 36 meV per Cr higher. That compares the best order of each sort on the structure and k-points of the search's rougher runs, and so leaves out what each gains by relaxing.", "The remaining notes are on the crystal's structure and ground state.", "The magnetic order is undecided, since the lowest states are too close to rank with confidence."]}}